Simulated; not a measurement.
{"formula": "CsBr", "space_group": "Pm-3m", "property": "an insulator's gap by self-consistent GW, the same whatever the starting functional", "method": {"name": "QSGW, starting from the crystal as relaxed in r²SCAN+rVV10", "program": "VASP 6.6.1; our DFT code", "as_run": ["QSGW, by VASP on top of our DFT code's G₀W₀, on the structure that r²SCAN+rVV10 relaxed in our DFT code, without spin–orbit coupling or phonons. Starting from HSE06, the levels and orbitals are iterated in both G and the screening."], "by_quantity": ["band gap, least direct gap: QSGW"], "in_general": "Quasiparticle self-consistent GW iterates the levels and orbitals until they reproduce themselves, so it doesn't depend on the starting functional. Its screening lacks the attraction between electrons and holes and is too weak, so its gaps were 0.55 eV wider than measured ones on average over 154 crystals (Großmann and colleagues, 2025). Spin–orbit coupling and phonons, which both narrow gaps, are left out. Our DFT code calculates the first step and VASP the further cycles. Our own scripts extrapolate the first step in plane waves and k-points, add the cycles' change, corrected for their coarse mesh, and interpolate onto denser bands."}, "notes": ["QSGW, by VASP on top of our DFT code's G₀W₀, on the structure that r²SCAN+rVV10 relaxed in our DFT code, without spin–orbit coupling or phonons. Starting from HSE06, the levels and orbitals are iterated in both G and the screening."], "caution": "Some of these results are doubtful; see the notes after them.", "values": {"band_gap_by_QSGW_in_eV": 8.34, "least_direct_gap_by_QSGW_in_eV": 8.34}, "structure": {"cell": {"a": 4.261}, "sites": [["Cs", "1a", 0, 0, 0], ["Br", "1b", 0.5, 0.5, 0.5]], "relaxed_in": "r²SCAN+rVV10", "starting_structure": "a measured one from the Crystallography Open Database"}, "notes_on_the_results": {"notes": ["Band gap by QSGW: 8.34 eV, direct, at Γ. Other k-points, in another valley or along a flat band, lie so near an edge in energy that whether the gap is direct is too close to tell.", "Between the two edge states HSE06 gives a gap of 5.78 eV, one step of GW from it gives 7.57 and QSGW gives 8.34."], "on_the_method": {"caveats": ["The numerical error is about ±0.10 eV, its largest part from the cycles' k-mesh."], "uncertainty_of_the_calculation": {"band gap": "0.1 eV"}}}, "run_times": {"this_calculation": ["Our DFT code, G₀W₀@HSE06 quasiparticle energies with their ground state, 2 runs (2 atoms, 184 bands, 100 eV screening cutoff): 24 s (32 k-points) and 74 s (128 k-points) on 4 vCPUs (Intel Xeon).", "Our DFT code, G₀W₀@r²SCAN quasiparticle energies with their ground state, 4 runs (2 atoms, 2×2×2 k-mesh): from 4 s (184 bands, 100 eV screening cutoff) to 4.1 min (1,418 bands, 400 eV screening cutoff) on 4 vCPUs (AMD EPYC), summing to 4.9 min.", "Our DFT code, r²SCAN+rVV10 single point with band energies (2 atoms, 108 k-points, bands at 10 k-points): 1 s on 4 vCPUs (AMD EPYC)."]}}